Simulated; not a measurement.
{"subject": "A step of wet etching: the In–P bond of In(OH)₂(H₂O)–PH₂, attacked in water by water, with 6 further water molecules", "context": "The cluster is a free molecule that stands for one site of InP, with no lattice to hold it. A metal starts with at most four neighbours here, fewer than it has in many solids, and so may react far more easily than its film. Its levels include its uptake of water, which is taken to be fast, so they aren't like for like with a nonmetal's. It can take up only the case's own few waters, which it shares with any second metal, so it may still have too few. The etchant is met in rinses and every aqueous bath. Clusters and etchants are crossed systematically, so this needn't be a workable etch, and one step's rate isn't a film's etch rate.", "cluster_smiles": "[OH][In:1]([OH])(<-[OH2])[PH2:2]", "etchant_smiles": "[OH2:3]", "numbered_atoms": "1 is the centre, 2 leaves it, and 3 or an atom like it attacks. Protons on N, O, S and halogens are free to move, so the names are of the starting forms.", "total_charge": 0, "method": {"search": "A learned potential (OrbMol-v2), with a correction for the solvent that we fitted to DFT, searched at random for the complexes, intermediates and saddles, with protons passing directly or by way of the other molecules. It kept only paths on which the named etchant breaks the named bond, though a water may bind the centre too, and which leave the cluster's other bonds whole. So an attack by another of the molecules, on another bond or on a capping group may be faster. Most of that search ran on a quicker network that we taught to copy the potential, which then refined the lowest. A second search tried more of the waters on each metal, and other ways of sharing them and their protons, at the minima and saddles of the likelier paths, and a third did so again at those that then seemed to decide the barrier. DFT converged those that seemed clearly lower, and ωB97M-V chose among them. B3LYP-D4 binds each of a metal's ligands about 10 kJ/mol more weakly than ωB97M-V. That, and its liking for H₃O⁺, were then allowed for in choosing those forms, the paths and the side wells. All structures are closed shells, so no path by way of radicals, or of the solid's own electrons and holes, was searched.", "structures_and_vibrations": "B3LYP-D4 in PySCF, in a C-PCM continuum of water with SMD's radii (but at least 2 Å for metals), then converged the lowest candidates, followed each saddle downhill to both its ends by relaxations in short steps, and gave the vibrations, by differences of its forces. Its basis is def2-SVP on H to F, and def2-TZVP on heavier atoms without the main groups' f functions, with diffuse functions on N, chalcogens and halogens. Every structure, vibration and energy here is from DFT or beyond. ", "energies": "Final energies are single points by PySCF, in the def2-TZVPD basis with density fitting, in SMD's continuum of water at 25 °C, with SMD18's radii for Br and I and at least 2 Å for each metal. Elements past Kr have def2's scalar-relativistic core potentials, and there is no other relativity, no spin–orbit coupling and no counterpoise correction. The second continuum is C-PCM, with 1.2 times the van der Waals radii (1.32 Å for H, and at least 2.4 Å for metals) and no surface tensions. The values in a vacuum are on the same structures. There most ions with two or more negative charges don't bind their last electrons, which only the basis holds in. CCSD(T) is a composite estimate of its basis limit in a vacuum, with ωB97M-V's solvation energy added: Hartree–Fock in quadruple zeta, MP2's correlation extrapolated from triple and quadruple zeta (both by PySCF), and Psi4's DLPNO-CCSD(T) less its local MP2 in triple zeta, with its normal cut-offs, but for a tight one on pairs and looser ones on triples. The bases are jun-cc-pV(n+d)Z for H, B to F and Al to Cl, cc-pwCVnZ for the d block, and aug-cc-pwCVnZ less its highest diffuse shell for the heavier p block, with core potentials from Cu on. The d block's outer cores and the heavier p block's d shells are correlated, and other cores are frozen. On 14 small reactions of ours, the local approximation was 0.014 eV (0.6% of their mean size) from canonical CCSD(T) on average, and at most 0.04 eV (3%), and bound every complex a little too weakly.", "charges_and_bond_orders": "Charges, Wiberg's bond orders (both in intrinsic atomic orbitals) and frontier levels are ωB97M-V's in SMD. Atoms are numbered by their lines in that point's own structure, and angles are in degrees.", "free_energies": "A free energy adds to each method's energy the zero-point and thermal terms of a rigid rotor and harmonic oscillator, with Grimme's free-rotor entropy for soft modes, at 1 mol/L. Each state is the lowest arrangement that was found for it, with no symmetry number or entropy of conformers, so values are for one bond. Changes of conformer and of hydrogen bonds, the moves of protons away from an intermediate's centre or within the reactants' and products' complexes, and a metal's uptake of water are all taken to be fast.", "barriers_and_rates": "The barrier is the largest rise in free energy along the path, from the separate reactants, their complex, or any intermediate that is reached before that rise's top. B3LYP-D4, with estimated thermal terms, judges which minima off the path are so reached. But where such a minimum seemed deep enough to raise the barrier, and its way in lay within about 30 kJ/mol of that top, ωB97M-V at 25 °C settles it for all methods. Every method's barrier is along the path that is lowest by ωB97M-V, which needn't be its own lowest. Rates are Eyring's, with no tunnelling or recrossing. The continuum is that of pure water at 25 °C at every temperature, which is a rough stand-in for a hot or concentrated bath, and its own entropy is counted in the energy. Bringing molecules together costs a gas's entropy here, so a barrier from the separate reactants probably grows too fast with temperature, by roughly 15 kJ/mol in 100 K, and these rates give no reliable activation energy."}, "known_errors": "These calculations missed their check against measurements, in every method. On 31 measured rates of molecules in water, ωB97M-V's barriers are 13 kJ/mol (17%) off on average, which is over a hundredfold in rate. It orders 49 of 53 clearly different pairs of molecules' rates rightly, but its differences are about as far off as the measured ones are large. Against 19 etch rates of Si, Ge and their compounds, each taken as one site's barrier, it's 27 kJ/mol (30%) off, and orders only 16 of 21 clear pairs rightly, so it doesn't predict selectivities. Its 22 activation energies are 30 kJ/mol (51%) too low on average. No molecule tested an oxidation, fluoride's attack on Si, or any bond of Si or Ge but Si–O, and nothing tested HfO₂, ZrO₂, a low-k film or any III–V compound but AlN. For metals, ωB97M-V's barriers are 15 kJ/mol (29%) too low on average for eight exchanges on dissolved Al and Ga. Against nine etch rates of metals' oxides they are 44 (54%) too low, and order only 8 of 14 clear pairs rightly. In our own tests, three new searches in place of the one, with an earlier and less thorough way of following them up, moved 102 barriers by 4 kJ/mol (6%) on average, 13 of them by over 10, and by at most 26. Converging and vibrating the structures again in a triple-zeta basis on every atom moved 21 smaller cases' barriers by 1.2 kJ/mol (1.4%) on average, and by at most 4. The forces leave out the grid's response. Adding it, on a finer grid, moved 34 structures' free energies by 0.3 kJ/mol on average (0.4% of a typical barrier), and by at most 3.", "separate_reactants": {"about": "The zero of every level is the cluster alone at 1 mol/L, and the etchant together with its waters at 7.9 mol/L, which is pure water's 55.3 shared among such clusters, each in the continuum. Its metal has taken up no more water there, so the other levels include any that it then binds.", "cluster": {"centre": "In2", "centre's_charge": 1.38, "centre's_neighbours": [{"atoms": "In2–P5", "group": "PH₂, which leaves", "length_ang": 2.504, "bond_order": 0.9, "charge": -0.27}, {"atoms": "In2–O1", "group": "OH", "length_ang": 2.073, "bond_order": 0.56, "charge": -1.01, "hydrogen_bonds_accepted": 0, "angle_from_the_leaving_atom": 126}, {"atoms": "In2–O3", "group": "OH", "length_ang": 2.071, "bond_order": 0.56, "charge": -1.01, "hydrogen_bonds_accepted": 0, "angle_from_the_leaving_atom": 129}, {"atoms": "In2–O4", "group": "OH₂", "length_ang": 2.327, "bond_order": 0.24, "charge": -0.73, "hydrogen_bonds_accepted": 0, "angle_from_the_leaving_atom": 102}], "highest_filled_eV": -9.118, "lowest_empty_eV": 0.24}, "etchant_with_its_waters": {"molecules": "7 H₂O", "highest_filled_eV": -11.264}}, "mechanism": "hydrolysis, in which the metal's uptake of water isn't counted as a step of its own", "lowest_path_found": [{"point": "the reactants' complex", "molecules": "InH₈PO₄ + 6 H₂O", "free_energy_at_25_C_kJ_per_mol": {"ωB97M-V": -19.1, "PBE0-D3(BJ)": -24.1, "r²SCAN-D4": -32.4, "LC-ωPBE-D3(BJ)": -17.8, "ωB97M-V in C-PCM": -35.9}, "energy_without_thermal_terms_by_ωB97M-V_kJ_per_mol": -89.7, "centre": "In2", "centre's_charge": 1.33, "centre's_neighbours": [{"atoms": "In2–P5", "group": "PH₂, which leaves", "length_ang": 2.512, "bond_order": 0.91, "charge": -0.26}, {"atoms": "In2–O1", "group": "OH", "length_ang": 2.101, "bond_order": 0.49, "charge": -0.9, "hydrogen_bonds_accepted": 2, "angle_from_the_leaving_atom": 128}, {"atoms": "In2–O3", "group": "OH", "length_ang": 2.11, "bond_order": 0.47, "charge": -0.89, "hydrogen_bonds_accepted": 2, "angle_from_the_leaving_atom": 132}, {"atoms": "In2–O4", "group": "OH₂", "length_ang": 2.359, "bond_order": 0.25, "charge": -0.76, "hydrogen_bonds_accepted": 0, "angle_from_the_leaving_atom": 93}, {"atoms": "In2–O6", "group": "OH₂", "length_ang": 2.443, "bond_order": 0.21, "charge": -0.75, "hydrogen_bonds_accepted": 0, "angle_from_the_leaving_atom": 92}], "imaginary_modes_counted_as_real_per_cm": ["15i"]}, {"point": "saddle 1", "what": "Between the two ends of its descents, H32 moves from O12 to P5.", "unstable_mode_per_cm": "1084i", "that_mode_mostly_changes": ["O12–H32", "P5–H32"], "free_energy_at_25_C_kJ_per_mol": {"ωB97M-V": 77.3, "PBE0-D3(BJ)": 55.2, "r²SCAN-D4": 51.8, "LC-ωPBE-D3(BJ)": 55.3, "ωB97M-V in C-PCM": 74.6}, "energy_without_thermal_terms_by_ωB97M-V_kJ_per_mol": 29.9, "centre": "In2", "centre's_charge": 1.44, "centre's_neighbours": [{"atoms": "In2–P5", "group": "PH₃, which leaves", "length_ang": 2.533, "bond_order": 0.72, "charge": -0.02}, {"atoms": "In2–O1", "group": "OH", "length_ang": 2.082, "bond_order": 0.54, "charge": -0.94, "hydrogen_bonds_accepted": 1, "angle_from_the_leaving_atom": 117}, {"atoms": "In2–O3", "group": "OH", "length_ang": 2.104, "bond_order": 0.47, "charge": -0.9, "hydrogen_bonds_accepted": 2, "angle_from_the_leaving_atom": 104}, {"atoms": "In2–O6", "group": "OH", "length_ang": 2.089, "bond_order": 0.51, "charge": -0.91, "hydrogen_bonds_accepted": 2, "angle_from_the_leaving_atom": 115}], "other_changing_bonds": [{"atoms": "P5–H32", "length_ang": 1.623, "bond_order": 0.62}, {"atoms": "O12–H32", "length_ang": 1.335, "bond_order": 0.32}]}, {"point": "intermediate 1", "what": "an intermediate with the bond whole, and no new group other than water on the metal", "molecules": "InH₈PO₄ + 6 H₂O", "free_energy_at_25_C_kJ_per_mol": {"ωB97M-V": 15.8, "PBE0-D3(BJ)": 13.3, "r²SCAN-D4": 2.0, "LC-ωPBE-D3(BJ)": 1.7, "ωB97M-V in C-PCM": 6.9}, "energy_without_thermal_terms_by_ωB97M-V_kJ_per_mol": -44.4, "centre": "In2", "centre's_charge": 1.47, "centre's_neighbours": [{"atoms": "In2–P5", "group": "PH₃, which leaves", "length_ang": 2.762, "bond_order": 0.44, "charge": 0.2}, {"atoms": "In2–O1", "group": "OH", "length_ang": 2.083, "bond_order": 0.54, "charge": -0.94, "hydrogen_bonds_accepted": 1, "angle_from_the_leaving_atom": 95}, {"atoms": "In2–O3", "group": "OH", "length_ang": 2.083, "bond_order": 0.54, "charge": -0.94, "hydrogen_bonds_accepted": 1, "angle_from_the_leaving_atom": 95}, {"atoms": "In2–O4", "group": "OH", "length_ang": 2.108, "bond_order": 0.47, "charge": -0.89, "hydrogen_bonds_accepted": 2, "angle_from_the_leaving_atom": 84}, {"atoms": "In2–O6", "group": "OH₂", "length_ang": 2.258, "bond_order": 0.3, "charge": -0.76, "hydrogen_bonds_accepted": 0, "angle_from_the_leaving_atom": 173}]}, {"point": "saddle 2", "what": "Between the two ends of its descents, In2–P5 breaks.", "unstable_mode_per_cm": "31i", "that_mode_mostly_changes": ["In2–P5"], "free_energy_at_25_C_kJ_per_mol": {"ωB97M-V": 15.8, "PBE0-D3(BJ)": 25.8, "r²SCAN-D4": 7.1, "LC-ωPBE-D3(BJ)": 11.0, "ωB97M-V in C-PCM": 2.1}, "energy_without_thermal_terms_by_ωB97M-V_kJ_per_mol": -44.4, "note": "By ωB97M-V, with the thermal terms, it lies under a neighbouring minimum, and so is no barrier from that side.", "centre": "In2", "centre's_charge": 1.53, "centre's_neighbours": [{"atoms": "In2–P5", "group": "PH₃, which leaves", "length_ang": 3.437, "bond_order": 0.16, "charge": 0.1}, {"atoms": "In2–O1", "group": "OH", "length_ang": 2.076, "bond_order": 0.53, "charge": -0.93, "hydrogen_bonds_accepted": 1, "angle_from_the_leaving_atom": 74}, {"atoms": "In2–O3", "group": "OH", "length_ang": 2.102, "bond_order": 0.51, "charge": -0.95, "hydrogen_bonds_accepted": 1, "angle_from_the_leaving_atom": 162}, {"atoms": "In2–O4", "group": "OH", "length_ang": 2.096, "bond_order": 0.48, "charge": -0.89, "hydrogen_bonds_accepted": 2, "angle_from_the_leaving_atom": 71}, {"atoms": "In2–O6", "group": "OH₂", "length_ang": 2.301, "bond_order": 0.27, "charge": -0.75, "hydrogen_bonds_accepted": 0, "angle_from_the_leaving_atom": 107}, {"atoms": "In2–O7", "group": "OH₂", "length_ang": 2.3, "bond_order": 0.28, "charge": -0.76, "hydrogen_bonds_accepted": 0, "angle_from_the_leaving_atom": 72}]}, {"point": "the products' complex", "molecules": "InH₇O₅ + H₃P + 5 H₂O", "free_energy_at_25_C_kJ_per_mol": {"ωB97M-V": 9.1, "PBE0-D3(BJ)": 16.5, "r²SCAN-D4": 0.9, "LC-ωPBE-D3(BJ)": 4.1, "ωB97M-V in C-PCM": -4.1}, "energy_without_thermal_terms_by_ωB97M-V_kJ_per_mol": -45.1, "centre": "In2", "centre's_charge": 1.57, "centre's_neighbours": [{"atoms": "In2–P5", "group": "PH₃, which leaves", "length_ang": 4.229, "bond_order": 0.03, "charge": 0.06}, {"atoms": "In2–O1", "group": "OH", "length_ang": 2.08, "bond_order": 0.54, "charge": -0.95, "hydrogen_bonds_accepted": 1}, {"atoms": "In2–O3", "group": "OH₂", "length_ang": 2.288, "bond_order": 0.28, "charge": -0.74, "hydrogen_bonds_accepted": 0}, {"atoms": "In2–O4", "group": "OH₂", "length_ang": 2.278, "bond_order": 0.29, "charge": -0.76, "hydrogen_bonds_accepted": 0}, {"atoms": "In2–O8", "group": "OH", "length_ang": 2.087, "bond_order": 0.51, "charge": -0.94, "hydrogen_bonds_accepted": 1}, {"atoms": "In2–O11", "group": "OH", "length_ang": 2.079, "bond_order": 0.53, "charge": -0.95, "hydrogen_bonds_accepted": 1}]}], "barrier": {"at_25_C_kJ_per_mol": {"ωB97M-V": 96.3, "PBE0-D3(BJ)": 79.3, "r²SCAN-D4": 84.1, "LC-ωPBE-D3(BJ)": 73.0, "ωB97M-V in C-PCM": 110.5}, "range_over_the_methods_kJ_per_mol": 37.5, "that_range_as_percent_of_ωB97M-V's_barrier": 39, "by_ωB97M-V_it_runs": "from the reactants' complex to saddle 1", "its_parts_by_ωB97M-V_kJ_per_mol": {"energy_in_a_vacuum": 152.8, "the_continuum": -33.2, "zero_point_energy": -19.9, "thermal_enthalpy": 1.2, "minus_T_times_entropy": -4.6}, "the_same_rise_by_the_structures'_B3LYP-D4_kJ_per_mol": 78.6}, "rates": [{"celsius": 25, "barrier_by_ωB97M-V_kJ_per_mol": 96.3, "log10_of_the_rate_per_second_in_pure_water": {"ωB97M-V": -4.1, "PBE0-D3(BJ)": -1.1, "r²SCAN-D4": -1.9, "LC-ωPBE-D3(BJ)": 0.0, "ωB97M-V in C-PCM": -6.6}}, {"celsius": 80, "barrier_by_ωB97M-V_kJ_per_mol": 96.0, "log10_of_the_rate_per_second_in_pure_water": {"ωB97M-V": -1.3, "PBE0-D3(BJ)": 1.2, "r²SCAN-D4": 0.5, "LC-ωPBE-D3(BJ)": 2.1, "ωB97M-V in C-PCM": -3.4}}, {"celsius": 160, "barrier_by_ωB97M-V_kJ_per_mol": 104.3, "log10_of_the_rate_per_second_in_pure_water": {"ωB97M-V": 0.4, "PBE0-D3(BJ)": 3.0, "r²SCAN-D4": 2.9, "LC-ωPBE-D3(BJ)": 3.0, "ωB97M-V in C-PCM": -0.3}}], "net_reaction": {"about": "That bond's reaction with the neutral reagent, between separate molecules in the continuum with no explicit water, each at 1 mol/L but for water, which is pure. Against eight measured equilibria, ωB97M-V's net reactions are 28 kJ/mol (109%) too favourable for the four in which HF replaces a borate's OH, and 6 (47%) off on average for the rest.", "smiles": "O + [OH][In]([OH])(<-[OH2])[PH2] >> P + [OH][In]([OH])([OH])<-[OH2]", "free_energy_at_25_C_kJ_per_mol": {"ωB97M-V": 22.1, "PBE0-D3(BJ)": 33.1, "r²SCAN-D4": 24.9, "LC-ωPBE-D3(BJ)": 20.2, "CCSD(T)": 21.9, "ωB97M-V in C-PCM": 24.3}, "energy_without_thermal_terms_by_ωB97M-V_kJ_per_mol": 41.6}, "starts_in_the_search": 10365, "series": ["In(OH)₂(H₂O) bound to an element of group V, in which what changes is the group that leaves", "M(OH)₂(H₂O)–PH₂, in which what changes is the element M", "In(OH)₂(H₂O)–PH₂ with each etchant"], "structures_ang": {"the separate cluster": ["O -0.096 2.036 -0.997", "In -0.152 0.070 -0.342", "O -2.199 -0.235 -0.430", "O -0.206 0.541 1.936", "P 1.709 -1.598 -0.503", "H 0.818 2.290 -1.194", "H -2.398 -1.174 -0.298", "H -0.864 1.218 2.169", "H 0.638 0.872 2.288", "H 0.824 -2.685 -0.745", "H 1.926 -1.335 -1.884"], "the reactants' complex": ["O -0.454 1.646 0.117", "In 1.129 0.964 -1.085", "O 0.863 -1.121 -0.890", "O 2.594 0.838 0.759", "P 2.738 2.325 -2.452", "O -0.515 0.917 -2.891", "O 0.231 -2.275 1.478", "O 1.500 -0.288 2.898", "O -1.414 -1.527 -2.141", "O -2.649 0.095 -0.219", "O -0.802 1.212 2.761", "O -2.266 -1.145 2.134", "H -0.676 2.559 -0.118", "H 1.632 -1.590 -1.247", "H 2.206 0.428 1.592", "H 2.934 1.707 1.024", "H 3.848 1.495 -2.132", "H 2.440 1.638 -3.661", "H -0.063 0.923 -3.749", "H -0.954 0.032 -2.830", "H 0.439 -1.857 0.600", "H -0.680 -1.980 1.694", "H 1.118 -1.092 2.465", "H 0.711 0.302 2.987", "H -1.504 -2.357 -2.631", "H -0.520 -1.543 -1.683", "H -2.380 -0.543 -0.913", "H -1.861 0.699 -0.130", "H -0.659 1.424 1.798", "H -1.406 0.442 2.735", "H -2.521 -0.744 1.257", "H -3.060 -1.585 2.472"], "saddle 1": ["O -1.430 2.800 -0.034", "In -0.553 1.101 -0.857", "O -1.163 -0.477 0.393", "O -0.150 0.283 2.786", "P 1.977 0.969 -0.817", "O -1.428 0.536 -2.667", "O 2.297 -0.813 2.952", "O -3.731 -0.771 -2.144", "O 0.299 -2.529 -0.386", "O 0.023 -1.780 -3.128", "O -0.170 3.031 2.316", "O 2.675 -1.604 0.440", "H -0.743 3.514 2.929", "H -2.120 -0.619 0.325", "H -0.134 1.264 2.687", "H -0.571 -0.038 1.944", "H 2.468 2.103 -0.143", "H 2.457 1.184 -2.122", "H -0.320 -1.809 -0.049", "H -1.420 1.250 -3.322", "H 2.240 -1.515 3.617", "H 1.387 -0.401 2.922", "H -3.492 -1.705 -2.235", "H -2.896 -0.278 -2.367", "H -0.064 -3.369 -0.069", "H 1.828 -2.068 0.178", "H -0.499 -0.947 -3.037", "H 0.129 -2.100 -2.208", "H -0.664 3.020 1.446", "H -1.280 3.567 -0.607", "H 2.563 -1.376 1.411", "H 2.484 -0.423 -0.154"], "intermediate 1": ["O 1.634 1.873 1.232", "In -0.094 0.867 0.648", "O -1.879 1.078 1.700", "O 0.011 -0.511 -0.944", "P -0.772 2.672 -1.330", "O 0.471 -0.788 2.077", "O 2.054 0.263 -2.490", "O -2.477 -0.868 -1.869", "O -1.402 -2.695 1.781", "O -3.300 -1.026 0.804", "O 2.887 -1.691 1.300", "O 3.532 0.527 -0.122", "H 1.592 2.803 0.964", "H -2.299 1.924 1.487", "H 2.302 -0.480 -3.060", "H 0.265 -1.380 -0.594", "H -1.180 3.969 -0.963", "H -1.839 2.298 -2.172", "H 1.351 -1.177 1.814", "H -0.192 -1.531 2.016", "H 1.265 -0.059 -1.967", "H 0.215 2.977 -2.289", "H -1.534 -0.714 -1.576", "H -2.753 -0.030 -2.271", "H -1.726 -3.086 2.606", "H -2.158 -2.147 1.433", "H -3.116 -0.997 -0.164", "H -2.851 -0.206 1.152", "H 3.181 -0.931 0.727", "H 2.812 -2.448 0.700", "H 2.880 1.094 0.377", "H 3.118 0.421 -1.009"], "saddle 2": ["O 1.777 -0.751 -1.171", "In 0.942 0.205 0.472", "O 2.431 1.007 1.719", "O -0.886 0.550 1.438", "P -1.593 -0.044 -1.835", "O 1.049 -1.818 1.564", "O 0.801 2.213 -0.640", "O 0.491 -2.952 -1.945", "O -1.597 2.927 0.436", "O -2.658 -1.450 1.205", "O 2.968 3.311 0.559", "O -0.799 -3.325 0.445", "H 1.831 -0.122 -1.907", "H 3.151 0.372 1.847", "H 1.531 2.786 -0.284", "H -0.719 0.633 2.391", "H -2.270 -1.257 -2.118", "H -1.288 0.255 -3.189", "H 1.913 -2.246 1.445", "H 0.371 -2.458 1.178", "H -0.052 2.637 -0.365", "H -2.766 0.754 -1.784", "H -1.461 2.034 0.862", "H 0.967 -2.103 -1.703", "H -0.019 -2.742 -2.742", "H -2.352 2.814 -0.162", "H -3.380 -1.152 0.634", "H -2.035 -0.672 1.277", "H 2.880 2.462 1.091", "H 2.806 4.030 1.189", "H -0.485 -3.204 -0.484", "H -1.548 -2.696 0.577"], "the products' complex": ["O -2.145 1.583 -0.809", "In -0.574 0.409 -0.117", "O -1.332 -1.430 -1.249", "O 0.148 2.270 0.979", "P -0.701 -0.162 -4.305", "O 0.298 -3.419 -0.558", "O -2.368 3.353 1.174", "O -0.817 -0.617 1.685", "O 1.576 -1.023 2.654", "O 2.390 -1.834 0.091", "O 1.241 0.272 -1.120", "O 1.838 1.669 2.977", "H -2.869 1.025 -1.129", "H -0.741 -2.217 -1.054", "H 0.728 2.090 1.770", "H -0.649 2.768 1.283", "H 0.620 -0.345 -4.785", "H -0.621 1.250 -4.206", "H 0.559 -4.017 -1.274", "H -1.243 -1.254 -2.210", "H -2.461 2.696 0.427", "H -2.910 2.997 1.894", "H 2.038 -1.028 -0.381", "H -1.282 -1.451 1.522", "H 0.620 -0.936 2.332", "H 1.551 -1.611 3.423", "H 2.223 -1.636 1.039", "H -1.320 -0.182 -5.581", "H 1.749 1.085 -0.979", "H 1.121 -2.907 -0.324", "H 1.807 0.678 2.967", "H 1.526 1.924 3.859"]}, "run_times": ["search by a learned potential (OrbMol-v2) plus a model of solvation (32 atoms): 1,118 s on 32 vCPUs (AMD EPYC).", "convergence of saddles, with the descents to their ends, by B3LYP-D4 in C-PCM water, in PySCF, 6 runs (32 atoms): 549 to 1,193 s each on 16 vCPUs (AMD EPYC).", "relaxation of the lowest candidates by B3LYP-D4 in C-PCM water, in PySCF, 5 runs (32 atoms): 111 to 641 s each on 16 vCPUs (AMD EPYC).", "search by a learned potential (OrbMol-v2) plus a model of solvation, 5 runs (11 to 32 atoms): 74 to 1,086 s each on 16 vCPUs (AMD EPYC).", "vibrations by B3LYP-D4 in C-PCM water, in PySCF, 7 runs (32 atoms): 685 to 1,642 s each on 32 vCPUs (AMD EPYC, Intel Xeon).", "def2-TZVPD single points in PySCF, in four functionals in SMD water, and in ωB97M-V also in C-PCM and a vacuum, 7 runs (32 atoms): 614 to 868 s each on 8 vCPUs (AMD EPYC).", "relaxation of the lowest candidates by B3LYP-D4 in C-PCM water, in PySCF, 5 runs (3 to 21 atoms): 14 to 242 s each on 4 vCPUs (AMD EPYC, Intel Xeon).", "vibrations by B3LYP-D4 in C-PCM water, in PySCF, 4 runs (3 to 11 atoms): 7 to 196 s each on 4 vCPUs (AMD EPYC).", "vibrations by B3LYP-D4 in C-PCM water, in PySCF (21 atoms): 243 s on 16 vCPUs (AMD EPYC).", "search by a learned potential (OrbMol-v2) plus a model of solvation, 3 runs (3 to 10 atoms): 10 to 211 s each on 4 vCPUs (AMD EPYC).", "def2-TZVPD single points in PySCF, in four functionals in SMD water, and in ωB97M-V also in C-PCM and a vacuum, 5 runs (3 to 21 atoms): 18 to 243 s each on 4 vCPUs (AMD EPYC)."]}